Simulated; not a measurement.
{"formula": "Sc2TeS2", "space_group": "Immm", "property": "point defect", "of": {"defect": "interstitial Sc"}, "method": {"name": "r²SCAN+rVV10 supercell at one k-point, searched from several starting structures in PBEsol, corrected for its size, and set against HSE06's band edges", "program": "VASP 6.6.1, with our DFT code for the band edges and the permittivity, and pydefect 0.10.1 for the correction"}, "notes": ["Charges from +3 to +1 were calculated, in a supercell of 50 atoms whose images lie 10.9 Å apart. There, at one mean-value k-point, away from Γ, VASP relaxed nine defect structures with PBEsol, and then, with r²SCAN+rVV10, the best at each charge that the defect held. A relaxation stops, often at its first step in the second functional, once it is predicted to gain under 4 meV more in the first or 8 meV in the second, and that gain is counted. One that runs out of steps may have up to 50 meV left. The size correction (after Kumagai and Oba) uses a static permittivity of 17 to 24 by axis.", "Where Sc has a partly filled d or f shell, its levels are less sure, since r²SCAN misplaces such a shell.", "Each charge's spin was chosen at a k-point that splits degenerate levels, and in PBEsol unless another came close there, so a higher one may be the true one. Only its likeliest places were calculated, so a lower one may have been missed. Only the nearest neighbours are listed, so longer bonds may be left out.", "The remaining notes are on the crystal's structure and ground state.", "Without spin–orbit coupling, a narrow gap in r²SCAN+rVV10 of a compound of Sb, Te, Hg or Tl can be too wide as well as too narrow."], "caution": "Some of these results are doubtful; see the notes after them.", "values": {"host_band_gap_eV": 1.53, "stable_charges": [3, 2, 1], "further_charges_may_be_stable": true, "transition_levels": [{"charges": "+3/+2", "above_valence_band_eV": 0.76, "below_conduction_band_eV": 0.77}, {"charges": "+2/+1", "above_valence_band_eV": null, "below_conduction_band_eV": null}], "formation_energy_with_fermi_level_at_valence_band_top_eV": {"+3": -2.11, "+2": -1.35, "+1": null}, "formation_energy_with_fermi_level_in_mid_gap_eV": 0.17, "growth_for_these_energies": {"favours_the_defect": "most", "chemical_potentials_from_elements_at_0_K_eV": {"Sc": -2.79}, "in_equilibrium_with": ["the phases into which the crystal would decompose, in its place", "solid Sc₂S₃ from the Materials Project", "solid Sc₃S₄ (structure by analogy)"]}, "opposite_growth": {"chemical_potentials_from_elements_at_0_K_eV": {"Sc": -3.6}, "in_equilibrium_with": ["the phases into which the crystal would decompose, in its place", "elemental Te", "solid Sc₂Te₃ from the Materials Project"], "adds_to_formation_energy_eV": 0.81}, "unpaired_electrons": {"+3": 0, "+2": 1}, "capture_of_a_carrier": {"charge_before": 3, "captures": "electron", "zero_phonon_line_eV": 0.77, "relaxation_energy_eV": 0.11, "mean_phonon_energy_meV": null, "huang_rhys_factor": null, "classical_barrier_to_nonradiative_capture_eV": null, "emission_peak_if_radiative_eV": 0.66, "emission_width_at_300_K_eV": 0.18}}, "structure": {"cell": {"a": 3.9, "b": 5.079, "c": 12.531}, "sites": [["Sc", "4i", 0, 0, 0.1707], ["Te", "2b", 0, 0.5, 0.5], ["S", "4j", 0.5, 0, 0.3044]], "relaxed_in": "r²SCAN+rVV10", "starting_structure": "a calculated one, made by putting other elements into a structure from the Materials Project or the Crystallography Open Database and relaxing it with the learned potential PET-OMat"}, "ground_state": {"method": "r²SCAN+rVV10", "program": "our DFT code", "energy_above_hull_meV_per_atom": 25, "magnetic_order": "none"}, "notes_on_the_results": {"notes": ["Aligned by the mean electrostatic potential, HSE06's valence-band top lies 0.19 eV below r²SCAN+rVV10's, and its conduction-band bottom 0.28 eV above r²SCAN+rVV10's, whose gap is 1.05 eV with the supercell's settings. These values leave out spin–orbit coupling, which narrows the ground state's gap by 0.08 eV. Unless it is said below, a deep level stays put while those edges move, so its depth changes by that edge's shift.", "The level (+2/+1) isn't given: a further electron may well be held like the one before it, but this method can't show how deeply. It isn't known whether the defect can turn negative.", "At a charge of +3, it has 2 S at 2.54 Å and 4 Te at 2.98 Å. At a charge of +2, with one unpaired electron and 35% of the atoms' spin on one Sc, it has 2 S at 2.55 Å and 4 Te at 3.00 Å.", "These energies put the crystal 25 meV per atom above its competing phases of other formulas, which is within the functional's error, so it is taken as level with them, which narrows the chemical potentials' range or fixes them. From its element at 0 K, whatever else that would form, it costs 2.79 eV less.", "At a charge of +3 the defect can capture an electron from the conduction-band bottom, which frees 0.77 eV. The atoms then move, by 1.1 amu^½ Å in mass-weighted distance, and give 0.11 eV to phonons, so the emission peaks at 0.66 eV. Of that relaxation, 0.06 eV is the correction for the cell's size, mostly for the ions' polarisation beyond it. The motion and its forces are only those within the cell. They relax too little within the cell for the phonons' energy to be told from noise, but by a classical estimate the band is 0.18 eV wide at half its height at 300 K. As it came, that energy is 29 meV, for a Huang–Rhys factor of 3.8, which is only for information. The two states' parabolas cross 0.96 eV up, which is the classical barrier to capture without light. Any error in HSE06's gap passes into these energies. With so little relaxation the barrier can't be told from noise either. In our tests in GaN, this method's emission peaks were 0.15 to 0.9 eV too low.", "These further numbers aren't settled. By r²SCAN+rVV10's own states, at +3, +2 and +1, (+2/+1) lies 0.07 eV inside the conduction band. A carrier in a wide orbital is counted from its band edge there, and moves with it from r²SCAN to HSE06. The energy of so spread an electron depends on the cell. At its one k-point, the perfect crystal's lowest empty level lies 0.22 eV above the conduction-band bottom.", "Whether a charge more negative than +1 is stable isn't known, since that turns on an energy that this method can't give.", "These numbers aren't settled, and are only for information. With the Fermi level at the valence-band top, the formation energy came out at 0.07 eV or less at a charge of +1 and 1.58 eV or less at 0. A bound isn't a run's energy, but that of the next charge with a weakly bound carrier added.", "With the Fermi level less than 0.70 eV above the valence-band top its energy is below zero, so it would form until it had pushed the Fermi level back."], "on_the_method": {"known_error": "This sort of defect wasn't checked systematically, but donors' levels deeper than 0.1 eV were 0.4 eV from measured ones on average, and anion vacancies' 0.6 eV; formation energies were 0.5 eV off for Schottky and Frenkel pairs, nearly all in halides, and a like calculation of neutral oxygen vacancies was 0.8 eV off."}}, "run_times": {"this_property": ["Our DFT code, r²SCAN single point, 2 runs (5 atoms): 5 s (72 k-points) and 12 s (320 k-points) on 4 vCPUs (AMD EPYC).", "Our DFT code, r²SCAN single point with band energies, 3 runs (5 atoms, 72 k-points): from 7 s (bands at 12 k-points) to 46 s (bands at 109 k-points) on 4 vCPUs, summing to 61 s.", "Our DFT code, HSE06 single point with band energies (5 atoms, 144 k-points, bands at 6 k-points): 1.8 min on 16 vCPUs (Intel Xeon).", "Our DFT code, r²SCAN single point with band energies (5 atoms, 243 k-points, bands at 4 k-points): 4 s on 4 vCPUs (AMD EPYC 9R45).", "Our DFT code, r²SCAN DFPT Γ-point phonons, permittivity and Born charges with their ground state (5 atoms, 144 k-points, 576-point k-mesh for the density and further k-points of its own for the field's response): 1.9 min on 4 vCPUs (Intel Xeon Platinum 8375C).", "pydefect, finite-size charge corrections, 15 runs: 2 to 4 s each on 4 vCPUs, summing to 42 s.", "Its runs, timed or not, include those on the perfect crystal, and any on an element, but not those behind its hull of competing phases."]}}